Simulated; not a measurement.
{"formula": "Ba5(BO3)3Br", "space_group": "C222_1", "property": "elastic stiffness", "method": {"name": "r²SCAN, from the stresses under strains of about 1% with the atoms relaxed, at 0 K", "program": "dft", "known_error": "In our tests of r²SCAN on semiconductors and insulators without moments, the bulk modulus was typically 6% from the measured one (167 crystals), and the shear modulus 4%, mostly too high (57)."}, "notes": ["The constants are the independent ones, in Voigt's notation, with x along a and y in the plane of a and b.", "The first three moduli are a polycrystal's, as Hill's means of Reuss's and Voigt's bounds, and they give the sound speeds and the Debye temperature. The hydrostatic bulk modulus is a single crystal's, in the limit of zero pressure. The minimum conductivity is Cahill's estimate of what vibrations alone would carry in the same solid fully disordered, at high temperature, and isn't the crystal's.", "An elastically stable crystal can still have unstable vibrations.", "The remaining notes are on the crystal's structure and ground state.", "The gap in r²SCAN is typically 20 to 30% too narrow, by our tests."], "values": {"bulk_modulus_GPa": 65.2, "shear_modulus_GPa": 21.3, "young_modulus_GPa": 57.7, "poisson_ratio": 0.35, "elastically_stable": true, "elastic_constants_GPa": {"C11": 123, "C12": 42.9, "C13": 51.0, "C22": 89.0, "C23": 50.6, "C33": 90.2, "C44": 21.2, "C55": 18.4, "C66": 17.6}, "density_g_per_cm3": 4.96, "hydrostatic_bulk_modulus_GPa": 64.6, "bulk_modulus_bounds_GPa": [64.6, 65.7], "shear_modulus_bounds_GPa": [20.7, 22.0], "universal_anisotropy_index": 0.31, "bulk_over_shear_modulus": 3.05, "young_moduli_along_x_y_z_GPa": [90.9, 58.4, 54.5], "linear_compressibilities_along_x_y_z_per_TPa": [3.64, 6.38, 5.45], "longitudinal_sound_speed_km_per_s": 4.34, "transverse_sound_speed_km_per_s": 2.07, "mean_sound_speed_km_per_s": 2.33, "debye_temperature_K": 267, "minimum_lattice_thermal_conductivity_W_per_m_K": 0.7}, "structure": {"cell": {"a": 10.537, "b": 14.842, "c": 8.071}, "sites": [["Ba", "4a", 0.2417, 0, 0], ["Ba", "4b", 0, 0.3599, 0.25], ["Ba", "4b", 0, 0.6385, 0.25], ["Ba", "8c", 0.1394, 0.1314, 0.4334], ["B", "4a", 0.6236, 0, 0], ["B", "8c", 0.192, 0.2091, 0.0299], ["O", "4a", 0.4913, 0, 0], ["O", "8c", 0.1201, 0.1489, 0.1198], ["O", "8c", 0.1402, 0.2914, 0.9861], ["O", "8c", 0.1829, 0.3124, 0.4878], ["O", "8c", 0.186, 0.4995, 0.8494], ["Br", "4b", 0, 0.9433, 0.25]], "relaxed_in": "r²SCAN", "starting_structure": "a calculated one from the Materials Project"}, "ground_state": {"method": "r²SCAN", "program": "dft", "energy_above_hull_meV_per_atom": 0, "magnetic_order": "none"}, "run_times": {"this_property": ["r²SCAN relaxation in a fixed cell for the elastic constants, 7 runs (36 atoms, 36 k-points): from 36 s (3 steps) to 95 s (5 steps) on 16 vCPUs (Intel Xeon), summing to 8.5 min."]}}